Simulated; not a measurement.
{"formula": "Sc2Rh2In3", "space_group": "C2/m", "property": "optical response and colour of a metal", "method": {"name": "r²SCAN", "program": "dft", "known_error": "In our tests on 21 metals, its reflectance near 633 nm missed the measured one by 4 percentage points in the median, but by 19 to 28 in copper, TiN and AuAl₂, and in an earlier test by 38 in VN."}, "notes": ["The spectrum is that of independent particles, without local fields or spin–orbit coupling. The free electrons' damping isn't calculated, but taken as 0.1 eV. The transitions between bands are smeared by 0.1 eV, and their lifetimes, which would smooth peaks and dips, are left out.", "A reflectance is a flat surface's at normal incidence, and the colour is that of its mirror reflection in daylight. They and ε are means over polarisations. The film is free-standing and has that mean ε, and the sunlight is AM1.5G. The sphere is far smaller than the wavelength, and a value for a range is a mean over photon energy. The dip is the lowest clear local minimum from 390 to 750 nm, and its place is only rough.", "The lowest plasmon is taken as the first energy at which ε₁ rises through zero with an ε₂ under 2, or under 5 if that zero is sharp. The strongest peak of energy loss can lie far higher. Over 8 eV ε₁ often grazes zero, so the plasmon can be many eV wide, and another zero could have counted. Its energy hasn't been tested against measurement."], "values": {"unscreened_plasma_energy_of_free_electrons_eV": 3.8, "least_unscreened_plasma_energy_over_polarisations_eV": 3.2, "polarisation_of_plasmon_and_onset": "in the direction in which the crystal conducts best", "lowest_plasmon_eV": 12.62, "interband_onset_eV": null, "reflectance_percent": {"450 nm": 48, "550 nm": 47, "633 nm": 46, "650 nm": 47}, "permittivity_at_633_nm": {"ε1": 2.6, "ε2": 15}, "dip_in_reflectance": {"wavelength_nm": 600, "reflectance_percent": 46}, "interband_ε2": {"0.5 eV": 49, "0.75 eV": 41, "1 eV": 31, "1.25 eV": 25, "1.5 eV": 19, "2 eV": 15, "3 eV": 16, "5 eV": 8.4}, "colour_CIELAB": {"L*": 74, "a*": 0, "b*": -2, "C*": 2}, "sunlight_absorbed_by_an_opaque_piece_percent": 45, "daylight_through_a_10_nm_film_percent": 28, "width_of_hyperbolic_range_eV": 0.0, "absorption_of_a_small_sphere_in_water_um2_per_um3": {"400 to 700 nm": 15, "700 to 1350 nm": 6.5}, "mean_interband_ε2_from_800_to_2500_nm": 32}, "structure": {"cell": {"a": 9.578, "b": 4.335, "c": 7.071, "beta": 109.21}, "sites": [["Sc", "4i", 0.3465, 0, 0.1959], ["Rh", "4i", 0.3522, 0, 0.8129], ["In", "2a", 0, 0, 0], ["In", "4i", 0.1324, 0, 0.4512]], "relaxed_in": "r²SCAN", "starting_structure": "a calculated one from the Alexandria database"}, "ground_state": {"method": "r²SCAN", "program": "dft", "energy_above_hull_meV_per_atom": 62, "magnetic_order": "none"}, "notes_on_the_results": {"notes": ["The free electrons' plasma energy is 3.80 eV (4.1 along b, 4.0 nearly perpendicular to the ab plane and 3.2 at 9° from a). The plasmon is given for light polarised in the direction in which the crystal conducts best. That polarisation's ε₁ first rises through zero at 1.93 eV, but with an ε₂ of 14 that is too damped to count as a plasmon. The lowest zero that is sharp, or has little loss, is the plasmon at 12.62 eV.", "For light polarised in the direction in which the crystal conducts best, the ε₂ of the transitions between bands is already over 1 at 0.3 eV, the lowest energy that is looked at, so no onset is given. A clear window, in which it stays under 1 just above the plasmon, is looked for only where the plasmon lies under 5 eV.", "At 633 nm, depending on the polarisation, the reflectance runs from 44 to 48%, a contrast of 4 points.", "The absorption of a small sphere of it in water has no strong, clear peak between 0.5 and 5 eV, but rises to 64 μm² per μm³ by 5 eV. The sphere's plasmon needs ε₁ near −3.5 and a small ε₂.", "From 0.99 eV to 1.92 eV, ε₁ is negative for one polarisation and positive for another, and that is the widest of several such stretches. But to count as hyperbolic it has to be larger in size than ε₂ in both, and no such range is 0.05 eV wide. Within that stretch it comes nearest at 1.20 eV, where ε is −12 + 28i at 26° from c and 4.0 + 27i at 45° from a."]}, "run_times": {"this_property": ["r²SCAN single point with independent-particle optics (7 atoms, 480 k-points, 240-point k-mesh for the optics, 110 bands, k·p interpolation between the k-points): 1.9 min on 4 vCPUs (AMD EPYC)."]}}